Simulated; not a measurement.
{"material": "amorphous SiO₂/largely crystalline HfO₂ with an oxide layer of 75% Ta and 25% Nb", "family": "dipole layers between amorphous silica and largely crystalline hafnia", "design": {"dopant": "Ta", "codopant": "Nb", "share": 25}, "added_cations_1e14_per_cm2": {"Nb": 1.81, "Ta": 5.44}, "method": "Learned potentials made this structure. NEP89 quenched the two films, and PET-MAD relaxed them, and then, with every mass set to 25 u, melted the middle of the stack at 5000 K, held it at 3200 K for 4.5 ps, cooled it to 1400 K in 9 ps and then to 100 K, and relaxed it. r²SCAN at 500 eV (PAW, Γ point, dipole correction) then relaxed it for up to 12 steps, towards 0.12 eV/Å. Atoms tagged 0 stayed where the potentials put them, and those tagged 2 moved as one body. The undoped stacks' and crystalline oxides' values were calculated beforehand in the DFT code, with the same PAW files. A threshold shift is the vacuum step of a blank, which is the same stack with a layer of HfO₂, less this stack's.", "check_against_measurements": "This method missed its check: for six elements, differences between mean shifts were 0.32 V off, where 0.25 was allowed and predicting no change gives 0.44. That supports a large change's direction, and not its size. The other quantities are unchecked. No measured shift was compared for Nb.", "limits": "There is no silicon channel, gate metal or fixed charge, and the layer was put at the interface by hand. The potentials have no explicit long-range electrostatics. PET-MAD's energies favour large dipoles more than r²SCAN's do, so it probably exaggerates differences between layers. The slab's free faces can set its gap. The melt's height is fixed by an assumed volume for each oxide, which the added thickness mostly repeats.", "note": "This is one small glass. Its step scatters from glass to glass by 0.6 to 1.2 V, depending on the layer, so only the mean of many is a prediction. A state's shares are as the DFT code divides it among the atoms, and another division would give other shares.", "zero_of_the_shifts": "The blank only adds HfO₂ to HfO₂, which should shift nothing, yet its vacuum step lies 0.26 ± 0.05 V from that of the stack with no layer, for an unknown cause. So the zero of these shifts is unsure by about that much, and those from the blank were mostly more negative than the measured ones. This layer's mean shift is negative from the blank and positive from the stack with no layer, so the calculation doesn't show which way it moves a threshold.", "threshold_shift_of_all_cells_V": {"mean": -0.196, "standard_error": 0.076, "cells": 127, "mean_from_the_stack_with_no_layer": 0.067}, "r2SCAN": {"vacuum_step_hafnia_less_silica_eV": -2.178, "slab_gap_eV": 3.586, "highest_filled_state_shares": {"O": 0.96, "Si": 0.01, "Hf": 0.01, "Ta": 0.01, "Nb": 0.0}, "lowest_empty_state_shares": {"O": 0.29, "Si": 0.0, "Hf": 0.03, "Ta": 0.14, "Nb": 0.53}, "threshold_shift_V": 0.518, "largest_force_left_eV_per_angstrom": 0.086, "dopants": {"Nb": {"effective_coordination_number": 5.14, "oxygen_bond_angstrom": 1.956, "share_of_its_oxygens_on_Si": 0.0, "share_of_its_oxygens_on_Hf": 0.6}, "Ta": {"effective_coordination_number": 5.08, "oxygen_bond_angstrom": 1.942, "share_of_its_oxygens_on_Si": 0.19, "share_of_its_oxygens_on_Hf": 0.56}}, "Si_O_Si_bridges": 43, "oxygens_on_one_Si": 10, "O_O_bonds": 0}, "structure_from_the_learned_potentials": {"cell_angstrom": [10.5, 10.5, 30.0], "elements": "O O O O O O Si O O O O Si O Si O O O O O O Si Si O O O Si O O Si Si O O Si O O O Si Si O O O Si O Si O Si O O O O O Si Si Si O O Si Si O Si O Si O Si O O O Si O O O Si O Hf Hf O O Hf O Hf Hf O O Hf O O Hf O O O O O Hf Hf Hf O O O O O O Hf O Hf O O O Hf O Hf O Hf Hf Hf O O Hf O O O O O O Hf O O O O O O O O Hf O O O Hf Hf O O Hf Hf O O O Ta O O O O O Ta O O Ta O Nb Nb O O O Ta O O Ta O O O Ta O O O", "tags": "0111001010010010101010111001010000101100101101000110011100100100110111011222112211222222211111112221222212221112211111212111122211211221212221111111111111111111111111111111", "positions_angstrom": [[5.513, 0.102, 5.664], [6.22, 1.844, 12.583], [0.0, 6.024, 12.331], [6.023, 7.084, 10.622], [1.048, 9.253, 6.428], [4.401, 6.578, 8.553], [4.319, 3.41, 9.776], [0.268, 1.223, 5.623], [3.532, 3.669, 13.451], [9.171, 1.807, 7.609], [7.974, 6.078, 5.495], [5.439, 0.786, 13.632], [6.774, 4.021, 6.473], [9.333, 6.546, 8.237], [8.552, 8.929, 14.637], [2.059, 8.61, 8.742], [9.623, 8.381, 12.179], [5.366, 3.629, 8.555], [9.391, 6.718, 9.887], [2.837, 3.448, 9.115], [5.042, 7.72, 9.522], [8.251, 4.642, 6.274], [6.493, 9.214, 16.834], [7.946, 6.272, 12.077], [4.328, 4.504, 10.961], [6.03, 10.327, 8.678], [4.247, 4.987, 6.51], [6.446, 0.282, 10.164], [10.263, 1.562, 8.762], [2.346, 8.66, 10.302], [8.074, 7.434, 7.682], [4.642, 2.486, 6.256], [9.298, 1.867, 5.989], [9.106, 3.44, 5.552], [9.99, 0.726, 10.121], [2.879, 0.58, 6.163], [4.007, 1.216, 17.685], [1.497, 6.017, 11.725], [4.71, 0.629, 8.138], [7.489, 8.835, 5.568], [0.021, 0.406, 12.681], [4.408, 0.924, 6.548], [1.598, 7.388, 10.903], [0.702, 0.673, 11.235], [7.22, 0.104, 7.625], [4.049, 4.875, 12.529], [5.75, 8.758, 8.441], [9.016, 5.047, 7.663], [2.831, 7.26, 6.607], [1.51, 2.093, 11.161], [1.782, 10.006, 10.962], [1.318, 0.357, 6.544], [1.547, 7.996, 7.334], [1.517, 3.324, 10.066], [2.817, 5.969, 12.652], [1.463, 4.727, 10.789], [7.268, 7.373, 6.249], [4.265, 6.544, 6.931], [7.376, 10.029, 19.036], [5.257, 3.793, 6.942], [1.049, 0.831, 8.081], [6.403, 6.747, 12.174], [5.643, 7.14, 6.288], [7.098, 10.354, 6.013], [4.558, 1.989, 10.504], [3.95, 8.531, 10.409], [0.276, 7.023, 7.617], [5.554, 1.023, 11.304], [5.437, 5.648, 12.889], [0.209, 3.072, 9.168], [8.124, 0.929, 5.351], [9.347, 6.89, 11.549], [8.631, 1.916, 16.137], [0.489, 1.96, 24.218], [0.49, 7.215, 24.216], [5.742, 3.113, 24.64], [9.105, 5.077, 16.705], [5.797, 3.62, 19.271], [9.243, 8.365, 24.641], [9.24, 9.8, 23.112], [0.474, 1.053, 20.47], [9.245, 10.107, 20.842], [2.234, 8.363, 24.642], [7.489, 7.216, 24.221], [7.489, 0.711, 22.632], [3.989, 0.711, 22.63], [2.24, 4.549, 23.12], [5.74, 8.364, 24.649], [9.24, 5.922, 24.59], [5.763, 4.821, 20.951], [5.773, 2.152, 20.736], [2.188, 7.49, 20.654], [5.714, 8.778, 19.273], [9.431, 8.965, 18.942], [7.473, 0.936, 20.536], [9.251, 4.834, 21.037], [7.493, 3.437, 22.825], [3.989, 5.962, 22.634], [0.492, 5.954, 22.637], [0.044, 5.026, 18.936], [0.491, 3.428, 22.827], [3.989, 7.213, 24.221], [5.736, 0.673, 24.586], [2.238, 9.798, 23.111], [5.482, 1.286, 17.072], [0.489, 8.678, 22.818], [2.242, 5.921, 24.591], [5.741, 4.554, 23.115], [4.462, 8.839, 14.966], [3.904, 1.129, 20.591], [9.092, 7.418, 17.543], [5.739, 9.801, 23.117], [9.243, 4.551, 23.119], [7.485, 6.254, 20.563], [5.736, 7.423, 20.821], [4.109, 2.392, 18.851], [9.229, 3.52, 19.303], [5.685, 10.088, 20.921], [2.237, 3.11, 24.648], [6.881, 7.183, 18.683], [3.99, 3.436, 22.83], [0.86, 2.61, 15.454], [2.22, 5.024, 21.01], [3.895, 6.248, 20.584], [3.964, 10.39, 18.794], [9.238, 0.67, 24.585], [3.99, 8.684, 22.832], [0.489, 0.704, 22.633], [5.938, 4.857, 17.253], [4.12, 1.177, 14.42], [7.488, 5.963, 22.637], [0.719, 10.029, 19.103], [7.329, 0.573, 17.051], [9.24, 3.112, 24.645], [5.738, 5.922, 24.589], [2.497, 9.975, 20.856], [7.49, 1.967, 24.214], [0.507, 6.15, 20.536], [7.489, 8.685, 22.83], [2.238, 0.668, 24.583], [3.988, 1.963, 24.216], [2.83, 2.517, 14.961], [2.145, 2.028, 20.712], [2.728, 1.276, 16.755], [4.924, 10.398, 12.318], [2.781, 8.219, 15.459], [3.857, 3.639, 16.178], [9.256, 10.353, 17.477], [0.97, 7.013, 15.829], [3.959, 7.755, 18.962], [6.879, 6.872, 15.663], [10.352, 1.421, 16.528], [7.615, 4.795, 19.092], [7.494, 2.224, 18.799], [6.613, 8.701, 14.922], [1.516, 8.671, 14.018], [7.461, 6.026, 17.167], [0.144, 6.205, 17.207], [6.351, 8.036, 13.155], [9.251, 2.161, 20.778], [2.442, 8.911, 17.145], [3.771, 5.193, 17.096], [1.968, 5.291, 17.418], [9.165, 7.384, 20.404], [2.299, 8.826, 19.195], [3.69, 6.57, 15.838], [0.009, 2.104, 18.459], [0.164, 10.488, 15.326], [10.249, 9.373, 13.781], [4.213, 5.049, 19.001], [6.557, 0.179, 14.662], [0.738, 7.558, 18.744]]}, "structure_after_r2SCAN": {"cell_angstrom": [10.5, 10.5, 30.0], "elements": "O O O O O O Si O O O O Si O Si O O O O O O Si Si O O O Si O O Si Si O O Si O O O Si Si O O O Si O Si O Si O O O O O Si Si Si O O Si Si O Si O Si O Si O O O Si O O O Si O Hf Hf O O Hf O Hf Hf O O Hf O O Hf O O O O O Hf Hf Hf O O O O O O Hf O Hf O O O Hf O Hf O Hf Hf Hf O O Hf O O O O O O Hf O O O O O O O O Hf O O O Hf Hf O O Hf Hf O O O Ta O O O O O Ta O O Ta O Nb Nb O O O Ta O O Ta O O O Ta O O O", "tags": "0111001010010010101010111001010000101100101101000110011100100100110111011222112211222222211111112221222212221112211111212111122211211221212221111111111111111111111111111111", "positions_angstrom": [[5.513, 0.102, 5.664], [6.274, 1.884, 12.527], [0.034, 6.004, 12.332], [6.055, 7.077, 10.588], [1.048, 9.253, 6.428], [4.401, 6.578, 8.553], [4.319, 3.417, 9.763], [0.268, 1.223, 5.623], [3.594, 3.68, 13.356], [9.171, 1.807, 7.609], [7.974, 6.078, 5.495], [5.538, 0.804, 13.57], [6.774, 4.021, 6.473], [9.333, 6.546, 8.237], [8.654, 9.004, 14.588], [2.059, 8.61, 8.742], [9.66, 8.352, 12.142], [5.366, 3.629, 8.555], [9.413, 6.696, 9.88], [2.837, 3.448, 9.115], [5.049, 7.718, 9.511], [8.251, 4.642, 6.274], [6.554, 9.203, 16.755], [7.982, 6.227, 12.048], [4.366, 4.548, 10.911], [6.03, 10.327, 8.678], [4.247, 4.987, 6.51], [6.486, 0.32, 10.136], [10.263, 1.562, 8.762], [2.366, 8.688, 10.294], [8.074, 7.434, 7.682], [4.642, 2.486, 6.256], [9.298, 1.867, 5.989], [9.106, 3.44, 5.552], [10.003, 0.731, 10.123], [2.879, 0.58, 6.163], [4.135, 1.202, 17.479], [1.522, 6.046, 11.704], [4.71, 0.629, 8.138], [7.489, 8.835, 5.568], [0.049, 0.421, 12.654], [4.408, 0.924, 6.548], [1.599, 7.444, 10.932], [0.732, 0.706, 11.21], [7.22, 0.104, 7.625], [4.094, 4.915, 12.471], [5.75, 8.758, 8.441], [9.016, 5.047, 7.663], [2.831, 7.26, 6.607], [1.508, 2.142, 11.172], [1.832, 10.062, 10.93], [1.318, 0.357, 6.544], [1.547, 7.996, 7.334], [1.512, 3.354, 10.052], [2.85, 5.988, 12.622], [1.488, 4.784, 10.73], [7.268, 7.373, 6.249], [4.265, 6.544, 6.931], [7.578, 10.003, 18.865], [5.257, 3.793, 6.942], [1.049, 0.831, 8.081], [6.456, 6.746, 12.128], [5.643, 7.14, 6.288], [7.098, 10.354, 6.013], [4.548, 2.003, 10.506], [3.966, 8.528, 10.412], [0.276, 7.023, 7.617], [5.591, 1.059, 11.265], [5.474, 5.68, 12.866], [0.206, 3.077, 9.166], [8.124, 0.929, 5.351], [9.379, 6.854, 11.531], [8.803, 1.883, 15.954], [0.675, 1.98, 23.988], [0.675, 7.235, 23.987], [5.928, 3.133, 24.41], [9.281, 5.035, 16.483], [5.952, 3.611, 19.058], [9.429, 8.385, 24.411], [9.426, 9.82, 22.883], [0.657, 1.044, 20.243], [9.45, 10.102, 20.63], [2.42, 8.383, 24.413], [7.675, 7.236, 23.992], [7.675, 0.731, 22.402], [4.174, 0.731, 22.4], [2.425, 4.569, 22.89], [5.926, 8.384, 24.419], [9.426, 5.942, 24.36], [5.944, 4.828, 20.731], [5.963, 2.168, 20.522], [2.37, 7.485, 20.428], [5.896, 8.776, 18.977], [9.619, 8.949, 18.74], [7.644, 0.929, 20.32], [9.435, 4.825, 20.805], [7.679, 3.457, 22.595], [4.175, 5.982, 22.405], [0.678, 5.974, 22.407], [0.221, 4.994, 18.708], [0.677, 3.448, 22.598], [4.175, 7.233, 23.991], [5.922, 0.693, 24.357], [2.424, 9.818, 22.882], [5.612, 1.273, 16.869], [0.675, 8.698, 22.588], [2.428, 5.94, 24.361], [5.927, 4.573, 22.886], [4.597, 8.879, 14.81], [4.085, 1.109, 20.366], [9.26, 7.374, 17.333], [5.925, 9.821, 22.888], [9.429, 4.571, 22.889], [7.652, 6.257, 20.329], [5.933, 7.438, 20.58], [4.275, 2.367, 18.654], [9.402, 3.513, 19.086], [5.84, 10.104, 20.675], [2.423, 3.13, 24.418], [7.05, 7.143, 18.448], [4.176, 3.456, 22.601], [0.934, 2.621, 15.265], [2.406, 5.028, 20.782], [4.093, 6.26, 20.35], [4.096, 10.362, 18.56], [9.424, 0.69, 24.355], [4.176, 8.704, 22.602], [0.675, 0.724, 22.404], [6.094, 4.851, 17.007], [4.218, 1.182, 14.358], [7.674, 5.983, 22.407], [0.902, 10.023, 18.866], [7.487, 0.617, 16.888], [9.426, 3.132, 24.415], [5.923, 5.942, 24.36], [2.667, 9.968, 20.639], [7.676, 1.987, 23.984], [0.701, 6.132, 20.299], [7.674, 8.705, 22.601], [2.424, 0.688, 24.354], [4.174, 1.983, 23.986], [2.901, 2.513, 14.821], [2.324, 2.01, 20.5], [2.805, 1.281, 16.617], [5.007, 10.411, 12.277], [2.924, 8.193, 15.225], [3.922, 3.628, 16.064], [9.392, 10.328, 17.29], [1.099, 6.974, 15.574], [4.14, 7.729, 18.734], [7.062, 6.885, 15.483], [10.529, 1.382, 16.363], [7.777, 4.762, 18.865], [7.66, 2.184, 18.554], [6.724, 8.722, 14.826], [1.657, 8.669, 13.8], [7.653, 5.983, 16.95], [0.314, 6.186, 16.983], [6.463, 8.068, 13.064], [9.417, 2.154, 20.561], [2.592, 8.841, 16.928], [3.965, 5.228, 16.883], [2.176, 5.424, 17.288], [9.332, 7.369, 20.178], [2.471, 8.808, 18.968], [3.862, 6.544, 15.552], [0.185, 2.084, 18.271], [0.405, 10.413, 15.241], [10.358, 9.354, 13.686], [4.401, 5.032, 18.797], [6.68, 0.202, 14.574], [0.894, 7.552, 18.538]]}, "run_times": ["melt and quench of 2 cells with the learned potential PET-MAD, 64 runs (172 atoms): 3,466 to 6,627 s each on 4 vCPUs (AMD EPYC, Intel Xeon).", "r²SCAN relaxation, 128 runs (172 atoms): 137 to 808 s each on 16 vCPUs (AMD EPYC, Intel Xeon).", "HSE06 single point, 4 runs (172 atoms): 474 to 618 s each on 16 vCPUs (AMD EPYC)."]}